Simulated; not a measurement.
{"formula": "InAl7N8", "space_group": "Cm", "property": "a dopant's or impurity's charge states, levels and formation energy", "of": {"defect": "interstitial Zn"}, "series": ["Guests between the atoms in InAl7N8 (Cm)", "Zn between the atoms in different crystals"], "results": {"r²SCAN": {"method": {"name": "r²SCAN supercell at one k-point, searched from several starting structures in PBEsol, corrected for its size, and set against HSE06's band edges, with the energies of the states that are stable or nearly so from a larger supercell of 128 atoms", "program": "VASP 6.6.1 for the supercells and the alignment of the band edges, and our DFT code for the host's permittivities, gap in HSE06 and competing phases, with our own scripts for the search, the relaxations and the size correction", "known_error": "As it's run here, against 10 measured levels of interstitials (all in Si or Ge), this method was 0.08 eV off on average, or 7% of the gap (18% at worst), where guessing mid-gap is 27% off. Any that it didn't find in the gap (2) count as at its edge. That passed our mark. The tests of the method as it's run here weren't blind: the calculation, and our rules for which values count, were refined after results on those cases had been seen, though nothing was fitted to them. Formation energies were checked only for 8 interstitial 3d metals in Si, and were 0.43 eV (16%) from measured ones on average, and mostly too low.", "formation_energies": "They are VASP's, all lowered by 0.06 eV, which is our DFT code's difference from it on single points at a charge of +2, each with its own elements. That is because VASP's PAW files here are lighter."}, "values": {"host_band_gap_in_HSE06_eV": 4.53, "stable_charges": null, "transition_levels": [{"charges": "+2/+1", "above_valence_band_eV": null, "below_conduction_band_eV": null}, {"charges": "+1/0", "above_valence_band_eV": null, "below_conduction_band_eV": null}], "formation_energy_with_fermi_level_at_valence_band_top_eV": {"+2": -0.42, "+1": null, "0": 7.03, "-1": 12.06, "-2": 16.91}, "formation_energy_with_fermi_level_in_mid_gap_eV": 4.11, "growth_for_these_energies": {"chemical_potentials_from_elements_at_0_K_eV": {"Zn": -0.03}, "in_equilibrium_with": ["the phases into which the crystal would decompose, in its place", "elemental In", "solid ZnIn₂ from Alexandria", "solid InN from the Materials Project"]}, "unpaired_electrons": {"+2": 0, "+1": 1, "0": 0}}, "bader_charges": {"method": "Bader's partition of r²SCAN's density in our DFT code, on VASP's structures and spins, in units of e. They are usually much smaller than formal charges.", "by_the_cell's_charge": {"+2": {"guest": 0.96, "nearest_neighbours": [{"element": "N", "count": 5, "mean_charge": -2.28, "in_the_perfect_crystal": -2.4}]}, "0": {"guest": -0.17, "nearest_neighbours": [{"element": "Al", "count": 1, "mean_charge": 2.47, "in_the_perfect_crystal": 2.5}, {"element": "N", "count": 1, "mean_charge": -2.21, "in_the_perfect_crystal": -2.48}]}}}, "second_code": {"method": "Our DFT code repeated the stable states in r²SCAN as single points on VASP's structures and spins, with its own PAW files and its own energies of the elements. It then searched each for a lower electronic state, with the spin free and the atoms held. The structures, the band edges, any change in a larger supercell and any hydrogen-like estimate are taken from the first calculation, so those aren't checked. For a localised carrier only the closed shell at its structure was repeated, since its energy is taken from that.", "formation_energy_from_the_elements_in_mid_gap": {"VASP_eV": 4.14, "dft_eV": 4.08, "difference_as_percent": -1.5}, "search_by_charge": {"+2": "It found no state more than 0.05 eV lower.", "0": "It found no state more than 0.05 eV lower."}}}, "HSE06": {"method": {"name": "HSE06 supercell at one k-point, with the atoms relaxed from where r²SCAN left them after a search in PBEsol, and corrected for its size, with r²SCAN's changes of energy in a larger supercell of 128 atoms", "program": "Our DFT code, after the semilocal runs in VASP 6.6.1, with our own scripts for the search, the relaxations and the size correction", "known_error": "As it's run here, against 9 measured levels of interstitials (all in Si or Ge), this method was 0.13 eV off on average, or 12% of the gap (28% at worst), where guessing mid-gap is 26% off. Any that it didn't find in the gap (2) count as at its edge. That missed our pass mark, since it lacked over a fifth of the levels. It gave no value for 1 more. The tests of the method as it's run here weren't blind: the calculation, and our rules for which values count, were refined after results on those cases had been seen, though nothing was fitted to them."}, "values": {"host_band_gap_eV": 4.54, "stable_charges": [2, 0], "transition_levels": [{"charges": "+2/0", "above_valence_band_eV": 3.77, "below_conduction_band_eV": 0.77}]}}, "DD-RSH-CAM": {"method": {"name": "DD-RSH-CAM supercell at one k-point, with the atoms relaxed from where r²SCAN left them after a search in PBEsol, and corrected for its size, with r²SCAN's changes of energy in a larger supercell of 128 atoms", "program": "Our DFT code, after the semilocal runs in VASP 6.6.1, with our own scripts for the search, the relaxations and the size correction", "known_error": "As it's run here, against 9 measured levels of interstitials (all in Si or Ge), this method was 0.23 eV off on average, or 20% of the gap (54% at worst), and mostly too high, where guessing mid-gap is 26% off. Any that it didn't find in the gap (2) count as at its edge. That missed our pass mark, since it lacked over a fifth of the levels. It gave no value for 1 more. The tests of the method as it's run here weren't blind: the calculation, and our rules for which values count, were refined after results on those cases had been seen, though nothing was fitted to them."}, "values": {"host_band_gap_eV": 5.22, "stable_charges": [2, 0], "transition_levels": [{"charges": "+2/0", "above_valence_band_eV": 4.41, "below_conduction_band_eV": 0.8}]}}}, "formation_energy_from_the_elements_in_mid_gap": {"about": "The guest comes from its element at 0 K, and any atom that it replaces returns to its own, so no compound limits their chemical potentials. The Fermi level is in the middle of HSE06's gap, and each method has its own lowest charge there. The elements have r²SCAN's structures and magnetic orders in each method, but for weak moments and moves worth under 0.05 eV, and any change that r²SCAN found in a larger supercell is added in each. Unless it's noted otherwise, the r²SCAN and rev-vdW-DF2 values are VASP's, shifted by our DFT code's difference from it on single points in r²SCAN. The HSE06 value comes from the same code and supercells as its levels, with no dispersion forces. The rev-vdW-DF2 value comes from single points in VASP on r²SCAN's structures and spins, at each charge within 0.5 eV of the lowest in r²SCAN. HSE06's and rev-vdW-DF2's formation energies haven't been checked against measurements.", "r²SCAN": {"program": "VASP, shifted towards our DFT code", "charge": 2, "energy_eV": 4.08}, "HSE06": {"program": "our DFT code", "charge": 2, "energy_eV": 4.13, "by_charge_with_fermi_level_at_valence_band_top_eV": {"+2": -0.41, "0": 7.12}}, "rev-vdW-DF2": {"program": "VASP, shifted towards our DFT code", "charge": 2, "energy_eV": 4.37}, "agreement": {"on_the_sign": "they agree", "spread_eV": 0.29, "spread_as_percent_of_the_mean_size": 7}}, "explaining_quantities": {"about": "These are for the first supercell, and the charges that came out stable, except those whose energy is only an estimate. Each functional relaxes from the last one's structure, and stops once it's predicted to gain under 8 meV more (16 in r²SCAN, after its first step), so distances may be a few hundredths of an Å off its own minimum, or still the last one's. One k-point can split bonds that should be equal, by as much as 6% for a soft centre in a narrow gap, and so a splitting of that size doesn't show a real distortion. A guest's move off its site may be false too. Orbitals are Kohn–Sham ones at the supercell's one k-point, which misses the band edges, and count from that functional's own valence-band top with no correction for the cell's charge, so they aren't transition levels. The nearest atoms needn't all be bonded.", "host_band_edges_on_r²SCAN's_structure_with_the_mean_potentials_aligned": {"r²SCAN": {"valence_band_top_eV": 0.0, "conduction_band_bottom_eV": 3.81}, "HSE06": {"valence_band_top_eV": -0.63, "conduction_band_bottom_eV": 3.9}}, "host_static_permittivity_in_r²SCAN_principal_values": [8.3, 8.3, 9.5], "r²SCAN": {"moments_and_shares": "within VASP's atomic spheres", "by_charge": {"+2": {"is_settled": false, "nearest_atoms_Å": {"N": [1.91, 2.18, 2.21, 2.25, 2.27], "Al": [2.37]}, "largest_move_of_a_host_atom_Å": 0.95, "the_cell's_moment_μB": 0, "highest_filled_orbital": {"eV": -0.27, "percent_on_the_guest": 0}, "lowest_empty_orbital": {"eV": 4.32, "percent_on_the_guest": 11}}, "+1": {"is_settled": false, "nearest_atoms_Å": {"N": [1.91, 2.3, 2.33], "Al": [2.31]}, "largest_move_of_a_host_atom_Å": 0.91, "percent_of_the_trapped_carrier_on_the_guest": 37}, "0": {"is_settled": false, "nearest_atoms_Å": {"N": [1.87, 2.36], "Al": [2.26, 2.37]}, "the_cell's_moment_μB": 0, "highest_filled_orbital": {"eV": 2.52, "percent_on_the_guest": 32}, "lowest_empty_orbital": {"eV": 4.67, "percent_on_the_guest": 5}}}}, "HSE06": {"moments_and_shares": "Hirshfeld's and Voronoi's, in our DFT code", "by_charge": {"+2": {"nearest_atoms_Å": {"N": [1.91, 2.18, 2.2, 2.25, 2.26]}, "largest_move_of_a_host_atom_Å": 0.96, "the_cell's_moment_μB": 0, "highest_filled_orbital": {"eV": -0.27, "percent_on_the_guest": 1}, "lowest_empty_orbital": {"eV": 5.13, "percent_on_the_guest": 5}}, "0": {"nearest_atoms_Å": {"N": [1.87, 2.34], "Al": [2.28, 2.37]}, "largest_move_of_a_host_atom_Å": 0.93, "the_cell's_moment_μB": 0, "highest_filled_orbital": {"eV": 2.79, "percent_on_the_guest": 27}, "lowest_empty_orbital": {"eV": 5.43, "percent_on_the_guest": 3}}}}, "DD-RSH-CAM": {"moments_and_shares": "Hirshfeld's and Voronoi's, in our DFT code", "by_charge": {"+2": {"nearest_atoms_Å": {"N": [1.92, 2.18, 2.2, 2.24, 2.26], "Al": [2.4]}, "largest_move_of_a_host_atom_Å": 0.97, "the_cell's_moment_μB": 0, "highest_filled_orbital": {"eV": -0.29, "percent_on_the_guest": 0}, "lowest_empty_orbital": {"eV": 5.92, "percent_on_the_guest": 4}}, "0": {"nearest_atoms_Å": {"N": [1.87, 2.33], "Al": [2.29, 2.37]}, "largest_move_of_a_host_atom_Å": 0.93, "the_cell's_moment_μB": 0, "highest_filled_orbital": {"eV": 3.04, "percent_on_the_guest": 27}, "lowest_empty_orbital": {"eV": 6.21, "percent_on_the_guest": 3}}}}}, "structure": {"host": {"relaxed_in": "r²SCAN", "relaxed_by": "our DFT code", "cell": {"a": 10.17, "b": 6.315, "c": 7.464, "beta": 132.77}, "sites": [["In", "2a", 0, 0, 0], ["Al", "2a", 0.0872, 0, 0.6678], ["Al", "2a", 0.5008, 0, 0.0076], ["Al", "2a", 0.5767, 0, 0.6676], ["Al", "4b", 0.2497, 0.2528, 0.5039], ["Al", "4b", 0.3373, 0.2498, 0.1753], ["N", "2a", 0.2086, 0, 0.0022], ["N", "2a", 0.277, 0, 0.6695], ["N", "2a", 0.6919, 0, 0.0059], ["N", "2a", 0.7506, 0, 0.6437], ["N", "4b", 0.0273, 0.2674, 0.1858], ["N", "4b", 0.439, 0.2528, 0.5054]], "starting_structure": "an ordered model of a disordered alloy, made by putting other elements into a structure from the Materials Project or the Crystallography Open Database and relaxing it with the learned potential PET-OMat"}, "defect_in_r²SCAN": {"supercell_vectors_Å": [[-5.07, 6.315, 5.478], [5.07, 6.315, -5.478], [-5.1, 6.315, -5.481]], "the_16_nearest_atoms_from_the_guest_by_charge_Å": {"+2, not settled": [["N", 1.41, -0.01, -1.29], ["N", -1.62, 1.43, -0.3], ["N", -1.62, -1.47, -0.31], ["N", 0.97, 1.51, 1.36], ["N", 0.97, -1.54, 1.36], ["Al", -1.87, -0.02, -1.45], ["Al", -1.01, 1.62, 1.5], ["Al", -1.01, -1.66, 1.49], ["Al", 1.83, 1.65, -0.41], ["Al", 1.83, -1.68, -0.42], ["N", -1.61, -0.02, 2.18], ["Al", 1.71, -0.02, 2.33], ["In", -0.89, 3.11, -1.35], ["In", -0.89, -3.15, -1.35], ["Al", 1.6, -0.02, -3.18], ["N", 1.22, 3.13, -1.34]], "+1, not settled": [["N", 1.53, 0.02, -1.14], ["N", 0.85, -1.51, 1.51], ["Al", -2.0, 0.03, -1.15], ["N", 0.85, 1.56, 1.52], ["Al", 1.75, -1.67, -0.24], ["Al", 1.74, 1.71, -0.24], ["N", -1.93, -1.55, -0.1], ["N", -1.94, 1.6, -0.1], ["Al", -1.16, -1.58, 1.6], ["Al", -1.16, 1.62, 1.6], ["Al", 1.55, 0.02, 2.49], ["N", -1.78, 0.02, 2.36], ["Al", 1.51, 0.02, -3.03], ["In", -1.04, -3.08, -1.17], ["In", -1.04, 3.12, -1.17], ["N", 1.08, -3.13, -1.17]], "0, not settled": [["N", 1.54, 0.9, 0.56], ["Al", -2.03, 0.74, 0.64], ["N", 0.83, -0.67, -2.11], ["Al", 1.65, 0.97, -1.39], ["Al", 1.66, -0.77, 1.62], ["Al", -1.21, -0.71, -2.09], ["In", -1.13, -2.18, 0.6], ["N", -1.93, 0.93, -1.36], ["N", 1.1, -2.28, 0.61], ["N", -2.12, -0.75, 1.8], ["Al", 1.5, -2.29, -1.23], ["N", -1.88, -2.32, -1.37], ["Al", 1.58, 2.47, 1.56], ["N", 0.81, 2.48, -2.15], ["N", -1.9, 2.32, 1.62], ["Al", -1.16, 2.46, -2.15]]}}}, "notes": {"on all the methods": ["Charges from +2 to −2 were calculated, in a supercell of 64 atoms whose images lie 9.8 Å apart. There, at one mean-value k-point, away from Γ, VASP relaxed 130 defect structures with PBEsol, and then, with r²SCAN, the best at each charge that the defect held. A relaxation stops, often at its first step in the second functional, once it is predicted to gain under 4 meV more in the first or 8 meV in the second (16 after its first step), and that gain is counted. One that runs out of steps may have up to 50 meV left. The size correction (after Kumagai and Oba) uses a static permittivity of 8.3 to 9.5 by axis. Of the structures in PBEsol, 48 began from random places, at charges of +2, +1, 0 and −1, and two of these came to no usable end. Where PBEsol left other forms near the best there, the lowest few were relaxed in r²SCAN too. Last, nine in PBEsol began from the best structure of a nearby charge. That stage found no clearly lower state that is counted.", "Only its likeliest places and some random ones were calculated, so a lower one may have been missed.", "A guest that takes a host atom's site, and leaves that atom between the others, can count as this defect too, but the search often misses such forms. The values aren't compared with those of the two as separate defects, which may cost less.", "Only the nearest neighbours are listed, so longer bonds may be left out.", "Every value leaves out spin–orbit coupling, which in r²SCAN hardly changes the host's gap.", "The host was relaxed with its symmetry kept. On a coarser k-mesh that both codes took, VASP's gap with the supercell's PAW files differs from our DFT code's in HSE06 by −0.011 eV (−0.2%), and in DD-RSH-CAM by −0.041 eV (−0.8%). The conduction-band bottom is set by our DFT code's gap, so depths below it from VASP's cells would change by as much against VASP's own.", "DD-RSH-CAM's share of exact exchange comes from the electronic permittivity in r²SCAN, and wasn't made self-consistent. Fitted to the screening in the random-phase approximation on r²SCAN's bands, its inverse range is 1.43 Å⁻¹.", "The search can still miss a lower structure. In 91 settled defects of a random sample, twelve further random starting structures at each charge that they held lowered the least energy at some Fermi level by over 0.1 eV in 11, in r²SCAN's first supercell. The median of those falls was 0.4 eV (17% of the gap), and the largest 1.9 eV. Counting unstable charges too, 27 of 424 states fell by over 0.1 eV. This record's values include no such further random structures.", "To scale any error here, 0.1 eV is 2.2% of this crystal's gap in HSE06. The tests and other runs of ours that the methods' notes cite mostly used earlier builds of the programs."], "on r²SCAN": ["Aligned by the mean electrostatic potential, HSE06's valence-band top lies 0.63 eV below r²SCAN's, and its conduction-band bottom 0.09 eV above r²SCAN's, whose gap is 3.81 eV with the supercell's settings. Unless it is said below, a deep level stays put while those edges move, so its depth changes by that edge's shift.", "With r²SCAN, VASP also relaxed the states that are stable or nearly so in a larger supercell, of 128 atoms whose images lie 12.0 Å apart, and corrected them likewise. That changed their energies by −0.04 eV at +2, +0.10 eV at +1 with the electron trapped, +0.17 eV at 0 and +0.44 eV at −1. The results include those changes, while the structures and the relaxation that follows a capture are the first cell's. Any other charge takes the change of the nearest one that was repeated without a trapped carrier. Counting from the valence-band top, the first cell alone gave (+2/+1) at 3.41 eV; (+1/0) unsettled at 3.83 eV. Not all of that is settled. A still larger cell might move (+2/+1) by up to as much again, either way.", "The charges' crossing (+2/0) lies 3.73 eV above the valence-band top. No negative state was found to be stable in the gap (though the crossing (0/−1) lies only 0.49 eV inside the conduction band).", "At a charge of +2, it has 5 N at 1.91 to 2.27 Å, and one Al atom has moved 0.9 Å away from it. At a charge of 0, it has 1 N at 1.87 Å and 1 Al at 2.26 Å, and one Al atom has moved 0.9 Å away from it. At a charge of +1 the defect has the localised electron. 37% of its orbital is on one Zn, with 38% in all on three N nearby. The Zn's 5 bonds to N, of 1.91 to 2.27 Å, change by between −0.01 and +0.34 Å. The Zn moves 0.23 Å relative to those neighbours.", "By these energies the crystal can't form from N₂ at 1000 K and 1 bar (−1.03 eV for N), so, of the growths that its competing phases allow, the one that needs the least of that gas is taken, whether or not it is the best. These energies put the crystal 45 meV per atom above its competing phases of other formulas, so it is taken as level with them, which narrows the chemical potentials' range or fixes them. From its element at 0 K, whatever else that would form, it costs 0.03 eV less.", "The following capture's numbers are only for information, and aren't settled, since the energy of one of its two charges isn't. At a charge of +1 the defect can capture a hole from the valence-band top, which frees 3.55 eV. The atoms then move, by 2.9 amu^½ Å in mass-weighted distance, and give 1.41 eV to phonons, so the emission peaks at 2.14 eV. Of that relaxation, 0.29 eV is the correction for the cell's size, mostly for the ions' polarisation beyond it. The motion and its forces are only those within the cell. By the forces that set off that motion, the phonons' mean energy is 61 meV, and so the Huang–Rhys factor is 23. That makes the band 0.69 eV wide at half its height in the cold, and 0.76 eV at 300 K. The two states' parabolas cross 0.81 eV up, which is the classical barrier to capture without light. Any error in HSE06's gap passes into these energies.", "At a charge of +1 the electron is loosely trapped. In our tests such ones came out up to 1.1 eV deeper than in HSE06, so that charge's energy and levels aren't settled.", "These numbers aren't settled, and are only for information. The charges that came out stable are +2, +1 and 0. With the Fermi level at the valence-band top, the formation energy came out at 3.12 eV at a charge of +1. A localised carrier's energy is from an orbital of the distorted cell without it, and moves with its band edge from r²SCAN to HSE06. Counted from the valence-band top, the runs put the level (+2/+1) at 3.55 eV and the level (+1/0) at 3.91 eV.", "With the Fermi level less than 0.21 eV above the valence-band top its energy is below zero, so it would form until it had pushed the Fermi level back.", "HSE06 often makes so wide a gap too narrow, by a few tenths of an eV or, in the widest, by over 2 eV, so levels may lie further from one edge or both than is given, and one just inside the true gap may be missed. The edges' error also passes into the formation energies of charged states, and of those with a shallow or localised carrier.", "The chemical potentials rest on energies at 0 K in r²SCAN, by our DFT code, of the elements, the host and any competing phases, each relaxed within its symmetry and searched for lower magnetic states in small cells. Those phases were picked from lists of known and predicted crystals by earlier calculations and learned potentials' estimates, so one may have been missed. Unmeasured cells that seem to be only the host with a little of the guest weren't counted.", "The potentials depend on a compound of which our lists have no measured structure. If it isn't really so stable, the defect would usually cost less."], "on HSE06": ["Our DFT code then relaxed the perfect cell and six of the defect's structures in HSE06, on the same lattice. The perfect cell's atoms moved by up to 0.01 Å, which gained 0.01 eV, and the defect's structures were given the same moves beforehand. The valence-band top and the gap of 4.54 eV are HSE06's by our DFT code for the crystal's own cell, whose atoms were relaxed likewise, but on a k-mesh and with its symmetry kept. That widened the gap by 0.01 eV.", "At each structure's end our DFT code searched for a lower electronic state, with the net spin free. The atoms were held in that search, so it can miss a state that is lower only once they have moved. For the states that count it found none more than 0.03 eV lower.", "With r²SCAN, VASP also relaxed the states that are stable or nearly so in a larger supercell, of 128 atoms whose images lie 12.0 Å apart, and corrected them likewise. That changed their energies by −0.04 eV at +2, +0.10 eV at +1, +0.17 eV at 0 and +0.44 eV at −1. HSE06 wasn't run in that cell, and its energies at those charges are given the same changes. A still larger cell might move a level by up to as much again, either way. Any other charge takes the change of the nearest one that was repeated without a trapped carrier. Where its own electron is spread and not trapped, that state takes the change of the one without it.", "As the Fermi level rises through the gap, the defect's charge goes from +2 to 0. (+2/0) lies 3.77 eV above the valence-band top and 0.77 eV below the conduction-band bottom. It takes more than one electron at once (negative U), and there the charge +1 lies 0.29 eV higher. No negative state was found to be stable in the gap (though the crossing (0/−1) lies only 0.41 eV inside the conduction band).", "Counting from the valence-band top, the study from r²SCAN's energies, in HSE06's gap of 4.53 eV on r²SCAN's structure, has (+2/+1) at 3.55 eV; (+1/0) unsettled at 3.91 eV. That study's energy at a charge of +1 isn't plain r²SCAN's, whose self-interaction tends to spread a carrier. The trapped electron's energy is taken from its orbital, as calculated in the same structure without that carrier. Not all of that study's levels are settled.", "At a charge of +2, it has 5 N at 1.91 to 2.26 Å, and one Al atom has moved 1.0 Å away from it. At a charge of 0, it has 1 N at 1.87 Å and 1 Al at 2.28 Å, and one Al atom has moved 0.9 Å away from it.", "At a charge of −2 it can rearrange, but the best such structure that was found misses being stable by 0.64 eV where it comes nearest: it has 1 N at 1.85 Å and 1 Al at 2.15 Å, and one Al atom has moved 1.1 Å away from it.", "The defect's own relaxation in HSE06 gained 0.01 eV at +2, 0.02 eV at +1, 0.01 eV at 0, 0.01 eV at −1 and 0.02 eV at −2. With self-interaction taken out, the study in r²SCAN traps an electron 0.98 eV from the conduction-band bottom, at a charge of +1. Methods can differ by half an eV or more on such a carrier, even on one structure.", "The following capture's numbers are only for information, and aren't settled, since one of its two states isn't counted as stable. At a charge of 0 the defect can capture a hole from the valence-band top, which frees 3.48 eV. The atoms then move, by 2.4 amu^½ Å in mass-weighted distance, and give 0.90 eV to phonons, so the emission peaks at 2.57 eV. Of that relaxation, 0.25 eV is the correction for the cell's size, mostly for the ions' polarisation beyond it. The motion and its forces are only those within the cell. By the forces that set off that motion, the phonons' mean energy is 67 meV, and so the Huang–Rhys factor is 14. That makes the band 0.58 eV wide at half its height in the cold, and 0.62 eV at 300 K. The two states' parabolas cross 1.8 eV up, which is the classical barrier to capture without light. Any error in HSE06's gap passes into these energies. This capture is at the level (+1/0), 3.48 eV above the valence-band top and 1.06 eV below the conduction-band bottom. That isn't among the levels above, since the state at a charge of +1 misses being stable by 0.29 eV where it comes nearest. In that state, with one unpaired electron and 39% of the atoms' spin on one Zn and one N, it has 3 N at 1.87 to 2.27 Å, and one Al atom has moved 1.0 Å away from it.", "HSE06 often makes so wide a gap too narrow, by a few tenths of an eV or, in the widest, by over 2 eV, so levels may lie further from one edge or both than is given, and one just inside the true gap may be missed."], "on DD-RSH-CAM": ["Our DFT code then relaxed the perfect cell and six of the defect's structures in DD-RSH-CAM, on the same lattice. The perfect cell's atoms moved by up to 0.01 Å, which gained 0.01 eV, and the defect's structures were given the same moves beforehand. The valence-band top and the gap of 5.22 eV are DD-RSH-CAM's by our DFT code for the crystal's own cell, whose atoms were relaxed likewise, but on a k-mesh and with its symmetry kept. That widened the gap by 0.01 eV. DD-RSH-CAM's share of exact exchange falls from 100% at short range to 22% at long range, which is the inverse of the crystal's electronic permittivity, and is half way between at 0.3 Å.", "At each structure's end our DFT code searched for a lower electronic state, with the net spin free. The atoms were held in that search, so it can miss a state that is lower only once they have moved. For the states that count it found none more than 0.03 eV lower.", "With r²SCAN, VASP also relaxed the states that are stable or nearly so in a larger supercell, of 128 atoms whose images lie 12.0 Å apart, and corrected them likewise. That changed their energies by −0.04 eV at +2, +0.10 eV at +1, +0.17 eV at 0 and +0.44 eV at −1. DD-RSH-CAM wasn't run in that cell, and its energies at those charges are given the same changes. A still larger cell might move a level by up to as much again, either way. Any other charge takes the change of the nearest one that was repeated without a trapped carrier. Where its own electron is spread and not trapped, that state takes the change of the one without it.", "As the Fermi level rises through the gap, the defect's charge goes from +2 to 0. (+2/0) lies 4.41 eV above the valence-band top and 0.80 eV below the conduction-band bottom. It takes more than one electron at once (negative U), and there the charge +1 lies 0.30 eV higher. No negative state was found to be stable in the gap (though the crossing (0/−1) lies only 0.28 eV inside the conduction band).", "Counting from the valence-band top, the study from r²SCAN's energies, in HSE06's gap of 4.5 eV, has (+2/+1) at 3.55 eV; (+1/0) unsettled at 3.91 eV. That puts (+2/+1) 0.98 eV below HSE06's conduction-band bottom. That study's energy at a charge of +1 isn't plain r²SCAN's, whose self-interaction tends to spread a carrier. The trapped electron's energy is taken from its orbital, as calculated in the same structure without that carrier. Not all of that study's levels are settled.", "At a charge of +2, it has 5 N at 1.92 to 2.26 Å, and one Al atom has moved 1.0 Å away from it. At a charge of 0, it has 1 N at 1.87 Å, and one Al atom has moved 0.9 Å away from it.", "At a charge of −2 it can rearrange, but the best such structure that was found misses being stable by 0.42 eV where it comes nearest: it has 1 N at 1.86 Å and 1 Al at 2.17 Å, and one Al atom has moved 1.1 Å away from it.", "The defect's own relaxation in DD-RSH-CAM gained 0.02 eV at +2, 0.03 eV at +1, 0.03 eV at 0, 0.03 eV at −1 and 0.04 eV at −2. With self-interaction taken out, the study in r²SCAN traps an electron 0.98 eV from the conduction-band bottom, at a charge of +1. Methods can differ by half an eV or more on such a carrier, even on one structure.", "The following capture's numbers are only for information, and aren't settled, since one of its two states isn't counted as stable. At a charge of 0 the defect can capture a hole from the valence-band top, which frees 4.11 eV. The atoms then rearrange, by 16.1 amu^½ Å in mass-weighted distance, and give 0.92 eV to phonons, so the emission peaks at 3.19 eV. Of that relaxation, 0.22 eV is the correction for the cell's size, mostly for the ions' polarisation beyond it. The motion and its forces are only those within the cell. An atom moves by 1.5 Å or more, even to the nearest copy of the final structure. By the forces that set off that motion, the phonons' mean energy is 65 meV, and so the Huang–Rhys factor is 14. That makes the band 0.58 eV wide at half its height in the cold, and 0.63 eV at 300 K. The two states' parabolas cross 2.8 eV up, which is the classical barrier to capture without light. Any error in DD-RSH-CAM's gap passes into these energies. This capture is at the level (+1/0), 4.11 eV above the valence-band top and 1.11 eV below the conduction-band bottom. That isn't among the levels above, since the state at a charge of +1 misses being stable by 0.30 eV where it comes nearest. In that state, with one unpaired electron and 70% of the atoms' spin on one Zn, one Al and three N, it has 3 N at 1.92 to 2.29 Å, and one Al atom has moved 0.9 Å away from it."]}, "run_times": ["HSE06 single point, with a search for lower states, in our DFT code, 2 runs (64 to 65 atoms): 89 to 249 s each on 8 vCPUs (AMD EPYC, Intel Xeon).", "HSE06 relaxation, with a search for lower states, in our DFT code, 7 runs (64 to 65 atoms): 68 to 1,067 s each on 8 vCPUs (AMD EPYC, Intel Xeon).", "HSE06 band edges of the host in our DFT code (16 atoms): 20 s on 16 vCPUs (AMD EPYC).", "HSE06 relaxation of the host's own cell in our DFT code (16 atoms): 82 s on 8 vCPUs (Intel Xeon).", "HSE06 band edges of the host in our DFT code (16 atoms): 69 s on 8 vCPUs (Intel Xeon).", "DD-RSH-CAM single point, with a search for lower states, in our DFT code, 2 runs (64 to 65 atoms): 176 to 201 s each on 8 vCPUs (AMD EPYC).", "DD-RSH-CAM relaxation, with a search for lower states, in our DFT code, 7 runs (64 to 65 atoms): 85 to 2,083 s each on 8 vCPUs (AMD EPYC, Intel Xeon).", "DD-RSH-CAM band edges of the host in our DFT code (16 atoms): 29 s on 16 vCPUs (AMD EPYC).", "DD-RSH-CAM relaxation of the host's own cell in our DFT code (16 atoms): 123 s on 8 vCPUs (Intel Xeon).", "DD-RSH-CAM band edges of the host in our DFT code (16 atoms): 55 s on 8 vCPUs (Intel Xeon).", "HSE06 single point of a reference in our DFT code (2 atoms): 49 s on 8 vCPUs (AMD EPYC).", "r²SCAN single point, with a search for lower states, in our DFT code, 4 runs (64 to 65 atoms): 17 to 28 s each on 8 vCPUs (AMD EPYC).", "r²SCAN single point of a reference in our DFT code (2 atoms): 8 s on 8 vCPUs (AMD EPYC)."]}